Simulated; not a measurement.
{"formula": "CaHfTi2O7", "space_group": "P-1", "property": "point defect", "of": {"defect": "O vacancy", "site": ["O", "2i", 0.0666, 0.2226, 0.7858]}, "method": {"name": "DD-RSH-CAM supercell at one k-point, with the atoms held where r²SCAN left them after a search in PBEsol, and corrected for its size", "program": "Our DFT code for the hybrid's energies, with VASP 6.6.1 for the search and the defect's orbitals, our DFT code for the band gap and the permittivities, and pydefect 0.10.1 for the correction", "known_error": "Seven anion vacancies' levels were 0.2 eV from measured ones on average. Those checks against measurement, and any on this hybrid's levels in the notes, took its energies from VASP, and weren't repeated with our DFT code's, which are used here."}, "notes": ["The remaining notes are on the crystal's structure and ground state.", "In a wide-gap oxide of Ti, V, Nb, Ta, Mo or W, the gap in r²SCAN is typically 0 to 15% below the measured edge of absorption, by our tests."], "caution": "Some of these results are doubtful; see the notes after them.", "values": {"host_band_gap_eV": 5.85, "stable_charges": [2, 1, 0], "further_charges_may_be_stable": true, "transition_levels": [{"charges": "+2/+1", "above_valence_band_eV": 4.78, "below_conduction_band_eV": 1.07}, {"charges": "+1/0", "above_valence_band_eV": 5.24, "below_conduction_band_eV": 0.61}]}, "structure": {"cell": {"a": 7.188, "b": 7.216, "c": 11.335, "alpha": 81.03, "beta": 80.87, "gamma": 60.64}, "sites": [["Ca", "2i", 0.0002, 0.2451, 0.0095], ["Ca", "2i", 0.2527, 0.4995, 0.4998], ["Hf", "2i", 0.2544, 0.9989, 0.4756], ["Hf", "2i", 0.4993, 0.7551, 0.9739], ["Ti", "2i", 0.0838, 0.4774, 0.2531], ["Ti", "2i", 0.1272, 0.8768, 0.2454], ["Ti", "2i", 0.3589, 0.6341, 0.7475], ["Ti", "2i", 0.374, 0.1287, 0.7515], ["O", "2i", 0.0381, 0.882, 0.4178], ["O", "2i", 0.0666, 0.2226, 0.7858], ["O", "2i", 0.0775, 0.838, 0.7825], ["O", "2i", 0.1111, 0.3256, 0.4015], ["O", "2i", 0.1655, 0.3927, 0.1032], ["O", "2i", 0.2111, 0.8764, 0.0706], ["O", "2i", 0.2444, 0.4458, 0.7219], ["O", "2i", 0.2991, 0.5553, 0.2784], ["O", "2i", 0.3397, 0.9248, 0.2933], ["O", "2i", 0.3774, 0.1166, 0.5823], ["O", "2i", 0.3798, 0.705, 0.5734], ["O", "2i", 0.3808, 0.1247, 0.9207], ["O", "2i", 0.3841, 0.5344, 0.9163], ["O", "2i", 0.4438, 0.8353, 0.792]], "relaxed_in": "r²SCAN", "starting_structure": "a guess, made by putting other elements into another crystal's structure, and relaxing or resizing it with learned potentials"}, "ground_state": {"method": "r²SCAN", "program": "our DFT code", "energy_above_hull_meV_per_atom": 0, "magnetic_order": "none"}, "notes_on_the_results": {"notes": ["Charges from +2 to 0 were calculated, in a supercell of 132 atoms whose images lie 12.4 Å apart. There, at one mean-value k-point, away from Γ, VASP relaxed nine defect structures with PBEsol, and then, with r²SCAN, the best at each charge that the defect held. A relaxation stops, often at its first step in the second functional, once it is predicted to gain under 4 meV more in the first or 8 meV in the second, and that gain is counted. One that runs out of steps may have up to 50 meV left. The size correction (after Kumagai and Oba) uses a static permittivity of 37 to 56 by axis. Of three sites it is on the one that is lowest at a charge of +2, by 0.34 and 0.89 eV in PBEsol. Its other charges were started only there, and on another site its levels may differ. Of the 14 sites that O has, only three were calculated.", "VASP then ran DD-RSH-CAM on three of the defect's structures and on the perfect cell, with the atoms held. Those are the states that were stable in r²SCAN or might become so, and the hybrid hasn't tested any other charge. The valence-band top is the perfect cell's highest level, moved by r²SCAN's step from its k-point to the true top, and the gap of 5.9 eV is DD-RSH-CAM's by our DFT code. These values leave out spin–orbit coupling, which hardly changes the ground state's gap. DD-RSH-CAM's share of exact exchange falls from 100% at short range to 20% at long range, which is the inverse of the crystal's electronic permittivity, and is half way between at 0.3 Å. Where a band edge is made of d levels whose shell isn't full, DD-RSH-CAM's gap can be far too wide: by 1 to 3 eV in the monoxides from MnO to NiO (Liu et al., 2020, J. Phys.: Condens. Matter 32, 015502). In our tests it is 0.7 eV too wide in TiO₂, whose shell is empty, and in LiCoO₂, whose cobalt has no moment, it is 6.5 eV where HSE06 gives 4.2. Our DFT code then ran each of VASP's DD-RSH-CAM supercells again, with its own PAW files, starting from VASP's spins, and sought no other spin. The hybrid's energies and forces, the potentials for its size corrections and the perfect cell's levels are all our DFT code's. VASP's runs give only the shapes and heights of the defect's orbitals, which decide whether a state counts, and the atoms' shares of the spin.", "As the Fermi level rises through the gap, the defect's charge goes from +2 to +1, then 0. (+2/+1) lies 4.78 eV above the valence-band top and 1.07 eV below the conduction-band bottom. (+1/0) lies 5.24 eV above the valence-band top and 0.61 eV below the conduction-band bottom. No negative state was found to be stable in the gap.", "Counting from the valence-band top, the study from r²SCAN's energies, in HSE06's gap of 4.6 eV, has (+2/+1) at 3.72 eV; (+1/0) at 4.44 eV. That puts (+2/+1) 0.91 eV and (+1/0) 0.19 eV below HSE06's conduction-band bottom.", "At a charge of +2, one O atom nearby moves 2.3 Å, into the empty site (so that the vacancy is then on that atom's site), and then has 3 Ti at 1.96 to 2.05 Å. At a charge of +1, with one unpaired electron and 82% of the atoms' spin on one Ti, one O atom nearby moves 2.2 Å, into the empty site (so that the vacancy is then on that atom's site), and then has 3 Ti at 1.94 to 2.05 Å. At a charge of 0, its 3 nearest Ti (at first 1.90 to 1.96 Å away) move about 0.05 Å inwards.", "At a charge of +1, DD-RSH-CAM leaves a force of 2.5 eV/Å, net of any in the perfect cell, on an atom, so that state might gain up to some tenths of an eV by relaxing.", "No run was made at a negative charge, since the search stops where PBEsol shows no level of the defect's own for more electrons, so such a state isn't ruled out.", "At a charge of +2 and +1 the vacancy has moved from the site that is named to a neighbouring one, which may be of another kind. Only the nearest neighbours are listed, so longer bonds may be left out."]}, "run_times": {"this_property": ["Our DFT code, r²SCAN DFPT permittivity and Born charges with their ground state (44 atoms, 24 k-points, further k-points of its own for the field's response): 93 s on 16 vCPUs (Intel Xeon).", "Our DFT code, RPA@r²SCAN dielectric matrix at one q-point with its ground state (44 atoms, 4 k-points, 2,102 empty bands, 100 eV screening cutoff): 5.9 min on 16 vCPUs (Intel Xeon).", "Our DFT code, DD-RSH-CAM single point (44 atoms, 12 k-points): 2.9 min on 16 vCPUs (AMD EPYC).", "Our DFT code, DD-RSH-CAM's screened stand-in single point with band energies (44 atoms, 12 k-points, bands at 5 k-points): 11 min on 16 vCPUs (Intel Xeon).", "Our DFT code, r²SCAN single point (44 atoms, 24 k-points): 7 s on 16 vCPUs (AMD EPYC).", "Our DFT code, HSE06 single point with band energies (44 atoms, 12 k-points, bands at 5 k-points): 4.2 min on 16 vCPUs (AMD EPYC).", "Our DFT code, r²SCAN single point with band energies (44 atoms, 48 k-points, bands at 4 k-points): 13 s on 16 vCPUs (AMD EPYC).", "Our DFT code, r²SCAN DFPT Γ-point phonons, permittivity and Born charges with their ground state (44 atoms, 24 k-points, further k-points of its own for the field's response): 12 min on 16 vCPUs (Intel Xeon).", "pydefect, finite-size charge corrections, 10 runs: 2 s each on 4 vCPUs, summing to 20 s.", "pydefect, finite-size charge corrections, 2 runs: 2 to 3 s each on 16 vCPUs.", "Our DFT code, DD-RSH-CAM single point of a supercell, 3 runs (1 k-point): from 11 min to 14 min (both of those: 131 atoms) on 4 vCPUs (Intel Xeon), summing to 39 min.", "Our DFT code, DD-RSH-CAM single point of a supercell (131 atoms, 1 k-point, spin-polarised): 11 min on 16 vCPUs (Intel Xeon).", "Its runs, timed or not, include those on the perfect crystal, and the semilocal search for the defect's structures."]}}